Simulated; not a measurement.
{"formula": "Ti3Rh5", "space_group": "Pbam", "property": "lattice thermal conductivity", "of": {"temperature_K": 600}, "method": {"name": "the phonons' Boltzmann equation with three-phonon, four-phonon and isotope scattering but none by electrons, and wave-like tunnelling between branches, on forces from r²SCAN", "program": "The DFT code, phono3py 4.13 and FourPhonon 1.3, with our own scripts for the force constants", "known_error": "In our test on six metals, against the lattice's part in published calculations that have the electrons' scattering, three came within 15% and three were about 2 to 4 times too high, and four carbides and nitrides that we checked for their high values were 4 to 9 times too high."}, "notes": ["The conductivity is a mean over directions, for the perfect lattice as it is at 0 K, whether or not that survives to this temperature.", "The force constants were fitted to the forces in 86 randomly displaced supercells, without the long-range forces of Born charges, which need a gap.", "In r²SCAN the crystal has no gap, or one of under 0.1 eV. Heat that electrons carry, which is most of a good metal's, is left out, and so is their scattering of phonons. In our test, InAs, InSb and black phosphorus, whose calculated gaps are under 0.1 eV, came within 13% of their measured conductivities. Cu, TiC and θ-TaN came within 15% of the lattice's part in published calculations that have that scattering, but W was 4 times as high. Al was about 2 to 3.5 times as high as published even without it. TiN, HfN, TaC and NbC, which were checked for their high values, were 4 to 9 times as high as published lattice parts.", "The strongest bonds set the cubic forces' share, which says little of a loosely held atom.", "The carriers' medians are weighted by the heat that each mode carries, and that of the free path needn't be the product of the other two. These medians follow whichever modes still carry the heat, so more scattering can raise them.", "Branches are counted from the lowest at each wavevector.", "The phonons' mesh has 495 wavevectors, and a listed mode's share of the heat is that of all its equivalent wavevectors together. The modes nearest Γ also stand for the longer waves that the mesh misses, so their shares, and those of the lowest frequencies, depend on the mesh.", "Tunnelling between branches is in the conductivity, and is left out of the shares of the heat and of the medians. Tunnelling isn't calculated again for any figure in grains, with one isotope or without four-phonon scattering.", "The grains' walls are taken to scatter every phonon.", "The heat capacity and the diffusivity too are the vibrations' alone.", "The supercells' electrons are smeared by 0.2 eV, which weakens any anomaly that comes from the Fermi surface.", "Wavevectors q are in the reciprocal axes of the conventional cell."], "caution": "The crystal's structure or ground state is in some doubt; see the notes after the results.", "structure": {"cell": {"a": 5.372, "b": 10.419, "c": 4.101}, "sites": [["Ti", "2a", 0, 0, 0], ["Ti", "4h", 0.1595, 0.3562, 0.5], ["Rh", "2c", 0, 0.5, 0], ["Rh", "4g", 0.1065, 0.7649, 0], ["Rh", "4h", 0.1862, 0.107, 0.5]], "relaxed_in": "r²SCAN", "starting_structure": "a measured one from the Crystallography Open Database"}, "values": {"conductivity_W_per_m_K": 2.3, "conductivity_by_axis_W_per_m_K": {"a": 2.7, "b": 1.9, "c": 2.2}, "isotopically_pure_conductivity_W_per_m_K": 2.3, "conductivity_in_100_nm_grains_W_per_m_K": 2.0, "lattice_thermal_diffusivity_mm2_per_s": 0.8, "isochoric_heat_capacity_MJ_per_m3_K": 2.84, "heat_carriers": {"median_free_path_nm": 6.2, "median_speed_km_per_s": 2.3, "median_lifetime_ps": 2.5, "percent_of_heat_capacity_that_carries_half_the_heat": 1.8}, "frequency_below_which_heat_is_carried_cm-1": {"50%": 76, "90%": 176}, "percent_of_heat_by_frequency_cm-1": {"0 to 50": 30, "50 to 75": 20, "75 to 100": 17, "100 to 125": 10, "125 to 150": 7, "150 to 175": 7, "175 to 200": 3, "200 to 225": 2, "over 225": 5}, "percent_of_heat_by_branch": {"1": 16, "2": 16, "3": 18, "4": 6, "5": 4, "6": 4, "7 to 48": 37}, "modes_that_carry_the_most_heat": [{"branch": 3, "at": "q = (1/9, 0, 0)", "equivalent_wavevectors": 2, "frequency_cm-1": 41, "speed_km_per_s": 5.8, "lifetime_ps": 14, "percent_of_heat": 3.4}, {"branch": 3, "at": "q = (1/9, 1/5, 0)", "equivalent_wavevectors": 4, "frequency_cm-1": 51, "speed_km_per_s": 5.2, "lifetime_ps": 9.6, "percent_of_heat": 3.1}, {"branch": 3, "at": "q = (0, 1/5, 0)", "equivalent_wavevectors": 2, "frequency_cm-1": 37, "speed_km_per_s": 5.6, "lifetime_ps": 11, "percent_of_heat": 2.2}, {"branch": 3, "at": "q = (0, 0, 1/11)", "equivalent_wavevectors": 2, "frequency_cm-1": 39, "speed_km_per_s": 4.8, "lifetime_ps": 11, "percent_of_heat": 2.0}, {"branch": 3, "at": "q = (1/9, 0, 1/11)", "equivalent_wavevectors": 4, "frequency_cm-1": 58, "speed_km_per_s": 5.3, "lifetime_ps": 5.2, "percent_of_heat": 1.8}, {"branch": 1, "at": "q = (1/9, 1/5, 1/11)", "equivalent_wavevectors": 8, "frequency_cm-1": 28, "speed_km_per_s": 2.5, "lifetime_ps": 9.6, "percent_of_heat": 1.3}, {"branch": 1, "at": "q = (1/9, 1/5, 0)", "equivalent_wavevectors": 4, "frequency_cm-1": 30, "speed_km_per_s": 3.1, "lifetime_ps": 11, "percent_of_heat": 1.2}, {"branch": 2, "at": "q = (1/9, 1/5, 1/11)", "equivalent_wavevectors": 8, "frequency_cm-1": 38, "speed_km_per_s": 3.1, "lifetime_ps": 5.9, "percent_of_heat": 1.2}], "heat_capacity_weighted_anharmonic_linewidth_percent_of_frequency": 2.5, "cubic_forces_at_classical_thermal_displacements_percent_of_harmonic": 20, "four_phonon_percent_of_heat_carrying_phonons_scattering": 10, "tunnelling_percent_of_conductivity": 15}, "ground_state": {"method": "r²SCAN", "program": "dft", "energy_above_hull_meV_per_atom": 0, "magnetic_order": "none"}, "notes_on_the_results": {"notes": ["The conductivity would be 11% higher without four-phonon scattering, and 1% lower in the relaxation-time approximation.", "Our own correction for the longest sound waves, which phono3py's mesh samples poorly, gives 9% of the conductivity.", "A separate calculation of its harmonic spectrum, by frozen waves, found no imaginary mode at its own wavevectors.", "The remaining notes are on the crystal's structure and ground state.", "Learned potentials relaxed some other structures of this formula and put them higher, and DFT didn't calculate them, so one may still be lower."]}, "run_times": {"this_property": ["Drawing of randomly displaced supercells: 1 s on 4 vCPUs (AMD EPYC).", "r²SCAN single point, 90 runs: from 44 s (48 atoms, 36 k-points) to 2.8 min (80 atoms, 36 k-points) on 16 vCPUs, summing to 2.3 h.", "phono3py and FourPhonon, phonon Boltzmann transport with three-phonon scattering and randomly sampled four-phonon processes, after a fit of force constants to given forces (16 atoms, 495 three-phonon q-points): 3.1 min on 16 vCPUs (AMD EPYC).", "Together these used 38 vCPU-hours."]}}